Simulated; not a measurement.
{"formula": "Fe3Co4Ge2", "space_group": "P-3m1", "property": "electric field gradients and quadrupole couplings", "method": {"name": "r²SCAN", "program": "dft", "known_error": "In our tests on 74 crystals, none a known magnet or with a U, 83 quadrupole couplings lay typically 10% from the measured ones, but small ones can be far off, and in four salts with nearly degenerate d orbitals Fe's Mössbauer splittings were mostly 1.6 to 3 times too large."}, "notes": ["The gradients are for atoms at rest. Vzz is the tensor's principal value of largest size. A coupling is the size of eQVzz/h, for the isotope's tabulated quadrupole moment Q (Stone, IAEA, INDC(NDS)-0833, 2021). A site's number counts its element's sites in the structure's order.", "The gradients are those of the magnetic state, whose order, uneven filling of the orbitals or slight distortion can give a site a gradient or an asymmetry that the structure's symmetry forbids. Where it makes a site's atoms differ, the largest is given. An NQR line leaves out the hyperfine field of that order, which would split it.", "The remaining notes are on the crystal's structure and ground state.", "r²SCAN puts the magnetic metals Cr, Fe and Co too low in energy beside many of their compounds, so one that has been made can seem unstable, most of all where that element is among its competing phases.", "r²SCAN can give a metal moments that are too large, or that the real one lacks, and can choose the wrong order."], "caution": "Some of these results are doubtful; see the notes after them.", "structure": {"cell": {"a": 4.019, "c": 7.465}, "sites": [["Fe", "1a", 0, 0, 0], ["Fe", "2d", "1/3", "2/3", 0.4375], ["Co", "2c", 0, 0, 0.3322], ["Co", "2d", "1/3", "2/3", 0.1077], ["Ge", "2d", "1/3", "2/3", 0.7775]], "relaxed_in": "r²SCAN", "starting_structure": "a calculated one from the Alexandria database"}, "values": {"sites": {"Fe1": {"Vzz_1e21_V_per_m2": 0.11, "asymmetry": 0.0}, "Fe2": {"Vzz_1e21_V_per_m2": 2.18, "asymmetry": 0.0}, "Co1": {"Vzz_1e21_V_per_m2": -0.45, "asymmetry": 0.0, "Vzz_axis": "along c (along its bonds to Co and Fe)", "isotope": "59Co", "quadrupole_coupling_size_MHz": 4.53, "highest_NQR_line_MHz": 0.97}, "Co2": {"Vzz_1e21_V_per_m2": -0.09, "asymmetry": 0.0, "Vzz_axis": "along c (along its bonds to Fe and Ge)", "isotope": "59Co", "quadrupole_coupling_size_MHz": 0.887, "highest_NQR_line_MHz": 0.19}, "Ge": {"Vzz_1e21_V_per_m2": 0.3, "asymmetry": 0.0, "isotope": "73Ge", "quadrupole_coupling_size_MHz": 1.44, "highest_NQR_line_MHz": 0.241}}}, "ground_state": {"method": "r²SCAN", "program": "dft", "energy_above_hull_meV_per_atom": 33, "magnetic_order": "ferromagnetic"}, "notes_on_the_results": {"notes": ["At Co1, a coarser mesh of k-points changes the gradient by 12%.", "At Co2, a coarser mesh of k-points changes the gradient by 34%.", "By Löwdin's projections, Co1's d orbitals hold 7.87 electrons, and dxy + dx²−y² − (dxz + dyz)/2 − dz² is +0.02, with z along the axis of Vzz; Co2's d orbitals hold 7.92 electrons, and dxy + dx²−y² − (dxz + dyz)/2 − dz² is +0.01, with z along the axis of Vzz. These counts move charge from anions to cations, so they compare only between sites with like neighbours, and to about 0.03 electron. A positive imbalance makes Vzz more positive, but uneven p orbitals, which aren't counted, often outweigh it.", "At Fe1, Fe2 and Ge, a coarser mesh of k-points may change the gradient by up to a quarter, or by 0.04 × 10²¹ V/m² where it is small."]}, "run_times": {"this_property": ["r²SCAN single point with electric field gradients, 2 runs (9 atoms, spin-polarised): 46 s (2,187 k-points) and 2.1 min (4,400 k-points) on 16 vCPUs.", "r²SCAN single point (9 atoms, 1,029 k-points, spin-polarised): 31 s on 16 vCPUs (AMD EPYC).", "Together these used 54 vCPU-minutes."]}}